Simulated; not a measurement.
{"formula": "MnRu3Ga2", "space_group": "Cmmm", "property": "orbital make-up of the electronic states", "method": {"name": "r²SCAN, with Löwdin's projections of the states", "program": "our DFT code", "known_error": "In our tests on 61 crystals, our DFT code and VASP agreed within 0.05 eV on a centre and 1 point on a share nine times in ten, but another choice of orbitals often changes a share by 10 to 60% of itself, and typically moves a centre by 0.1 eV, or by 0.3 for an early metal's d and 0.7 for a metal's p."}, "notes": ["Our DFT code projects the states on free atoms' orbitals, made orthogonal by Löwdin's method, and our own script averages over energy, so counts and shares are approximate.", "A shell's centre is the mean energy of the middle 80% of its filled states, over all its element's atoms, and its marks are the means around their 10% and 90% points. Its count includes its share of the bonds, so a formally empty shell has one too.", "Energies are from the Fermi level, and states are counted down to −12 eV, or −17 for Ga 4s and Ga 4p. A shell may have gaps between its marks, so its centre is a mean and needn't be a level. Weight in a distant band can pull a mark far out, and the centre too.", "Densities of states are of both spins, and are converged to about 5%, except beside narrow peaks and in dips. Those at the Fermi level are averaged over about 0.1 eV, so beside a steep edge they take in its tail.", "The rest of the states lies in shells that aren't named, such as most elements' outer s, or in no orbital, as between the atoms. Most metals' empty p shells aren't projected on, so their neighbours' counts and shares take in part of that weight.", "The remaining notes are on the crystal's structure and ground state.", "r²SCAN can give a metal moments that are too large, or that the real one lacks, and can choose the wrong order."], "caution": "The crystal's structure or ground state is in some doubt; see the notes after the results.", "structure": {"cell": {"a": 4.224, "b": 12.635, "c": 3.017}, "sites": [["Mn", "2a", 0, 0, 0], ["Ru", "2c", 0.5, 0, 0.5], ["Ru", "4j", 0, 0.1671, 0.5], ["Ga", "4i", 0, 0.3376, 0]], "relaxed_in": "r²SCAN", "starting_structure": "a calculated one from the Alexandria database"}, "values": {"filled_shells": {"Mn 3d": {"electrons_per_atom": 5.5, "centre_eV": -2.84, "lower_mark_eV": -4.6, "upper_mark_eV": -1.1}, "Ru 4d": {"electrons_per_atom": 7.4, "centre_eV": -2.31, "lower_mark_eV": -4.9, "upper_mark_eV": -0.5}, "Ga 4s": {"electrons_per_atom": 1.0, "centre_eV": -7.39, "lower_mark_eV": -9.3, "upper_mark_eV": -3.6}, "Ga 4p": {"electrons_per_atom": 2.1, "centre_eV": -3.79, "lower_mark_eV": -7.3, "upper_mark_eV": -1.1}}, "states_at_the_fermi_level_per_eV_per_atom": 0.46, "mean_states_per_eV_per_atom_in_ranges_from_the_fermi_level": {"−1.5 to 0 eV": 1.13, "−0.3 to 0 eV": 0.76, "0 to 0.3 eV": 0.43, "0 to 1.5 eV": 0.41}, "shares_at_the_fermi_level_percent": {"Ru 4d": 75, "Mn 3d": 9, "Ga 4p": 7, "Ga 4s": 1, "the rest": 7}, "states_at_the_fermi_level_per_eV_per_atom_of_its_element": {"Mn 3d": 0.26, "Ru 4d": 0.7, "Ga 4s": 0.012, "Ga 4p": 0.1}}, "ground_state": {"method": "r²SCAN", "program": "our DFT code", "energy_above_hull_meV_per_atom": 20, "magnetic_order": "ferromagnetic", "kind_of_order_is_decided_in_this_method": false}, "notes_on_the_results": {"notes": ["Within 1.5 eV of the Fermi level the density of states, per eV and atom and averaged over about 0.1 eV, is highest (1.53) at −1.45 eV. Within 1.5 eV of the Fermi level it is lowest (0.27) at +1.30 eV.", "The remaining notes are on the crystal's structure and ground state.", "The magnetic order is undecided, since the lowest states are too close to rank with confidence."]}, "run_times": {"this_property": ["Our DFT code, r²SCAN single point with density of states (6 atoms, 972 k-points, 5,632-point k-mesh for the density of states, spin-polarised): 55 s on 16 vCPUs (AMD EPYC)."]}}